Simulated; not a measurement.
{"material": "amorphous SiO₂/largely crystalline HfO₂ with an oxide layer of 50% Lu and 50% Pa", "family": "dipole layers between amorphous silica and largely crystalline hafnia", "design": {"dopant": "Lu", "codopant": "Pa", "share": 50}, "added_cations_1e14_per_cm2": {"Lu": 3.63, "Pa": 3.63}, "method": "Learned potentials made this structure. NEP89 quenched the two films, and PET-MAD relaxed them, and then, with every mass set to 25 u, melted the middle of the stack at 5000 K, held it at 3200 K for 4.5 ps, cooled it to 1400 K in 9 ps and then to 100 K, and relaxed it. r²SCAN at 500 eV (PAW, Γ point, dipole correction) then relaxed it for up to 12 steps, towards 0.12 eV/Å. Atoms tagged 0 stayed where the potentials put them, and those tagged 2 moved as one body. The undoped stacks' and crystalline oxides' values were calculated beforehand in the DFT code, with the same PAW files. A threshold shift is the vacuum step of a blank, which is the same stack with a layer of HfO₂, less this stack's.", "check_against_measurements": "This method missed its check: for six elements, differences between mean shifts were 0.32 V off, where 0.25 was allowed and predicting no change gives 0.44. That supports a large change's direction, and not its size. The other quantities are unchecked. No measured shift was compared for Lu. No measured shift was compared for Pa.", "limits": "There is no silicon channel, gate metal or fixed charge, and the layer was put at the interface by hand. The potentials have no explicit long-range electrostatics. PET-MAD's energies favour large dipoles more than r²SCAN's do, so it probably exaggerates differences between layers. The slab's free faces can set its gap. The melt's height is fixed by an assumed volume for each oxide, which the added thickness mostly repeats.", "note": "This is one small glass. Its step scatters from glass to glass by 0.6 to 1.2 V, depending on the layer, so only the mean of many is a prediction. A state's shares are as the DFT code divides it among the atoms, and another division would give other shares.", "zero_of_the_shifts": "The blank only adds HfO₂ to HfO₂, which should shift nothing, yet its vacuum step lies 0.26 ± 0.05 V from that of the stack with no layer, for an unknown cause. So the zero of these shifts is unsure by about that much, and those from the blank were mostly more negative than the measured ones.", "threshold_shift_of_all_cells_V": {"mean": 0.011, "standard_error": 0.061, "cells": 128, "mean_from_the_stack_with_no_layer": 0.276}, "r2SCAN": {"vacuum_step_hafnia_less_silica_eV": -1.631, "slab_gap_eV": 3.364, "highest_filled_state_shares": {"O": 0.92, "Si": 0.03, "Hf": 0.0, "Lu": 0.04, "Pa": 0.01}, "lowest_empty_state_shares": {"O": 0.15, "Si": 0.0, "Hf": 0.05, "Lu": 0.0, "Pa": 0.8}, "threshold_shift_V": 0.005, "largest_force_left_eV_per_angstrom": 0.343, "dopants": {"Lu": {"effective_coordination_number": 5.06, "oxygen_bond_angstrom": 2.199, "share_of_its_oxygens_on_Si": 0.33, "share_of_its_oxygens_on_Hf": 0.76}, "Pa": {"effective_coordination_number": 5.54, "oxygen_bond_angstrom": 2.173, "share_of_its_oxygens_on_Si": 0.24, "share_of_its_oxygens_on_Hf": 0.76}}, "Si_O_Si_bridges": 41, "oxygens_on_one_Si": 14, "O_O_bonds": 0}, "structure_from_the_learned_potentials": {"cell_angstrom": [10.5, 10.5, 30.0], "elements": "O Si O O O O O O O O O O O Si Si Si O O Si Si O O O O Si Si O Si Si O Si O Si O O O O Si O Si Si O O O Si O O O O O Si O O O O O O O Si O Si O Si O O Si Si Si Si O O O O Hf O O O Hf O O O Hf O O Hf O O Hf Hf O O Hf O O O O Hf O O O O Hf Hf O Hf O Hf Hf O Hf O O O Hf O O Hf O O Hf O O O Hf Hf O Hf O O O O Hf Hf O O Hf O O O O O Hf O O Lu O O O Lu Pa O O Lu O O O Pa Pa O O Pa Lu O O O O O O", "tags": "100110001110111100110010000011100110110001111101011010011110000111001100121121222111221122211111122121222221211212221121221121112212211221112221111111111111111111111111", "positions_angstrom": [[4.392, 8.72, 15.012], [8.002, 7.991, 6.351], [7.133, 3.147, 7.722], [4.892, 6.722, 10.107], [6.572, 8.205, 13.795], [8.863, 3.274, 5.814], [6.727, 7.056, 5.964], [1.797, 2.548, 8.801], [1.012, 6.877, 15.41], [2.302, 7.046, 18.71], [3.255, 0.022, 10.847], [3.029, 1.208, 6.887], [9.109, 8.493, 19.447], [2.877, 9.724, 12.234], [10.33, 7.053, 14.344], [5.44, 3.956, 16.08], [7.755, 9.486, 5.689], [6.931, 1.698, 5.465], [4.985, 8.039, 13.589], [3.735, 5.365, 14.369], [6.109, 5.636, 8.097], [7.339, 0.576, 7.825], [2.485, 6.279, 11.273], [2.779, 5.827, 8.702], [5.842, 5.8, 6.51], [6.678, 1.872, 8.592], [9.803, 2.257, 8.27], [6.895, 0.259, 6.266], [2.816, 9.802, 9.452], [2.449, 4.991, 13.487], [1.503, 5.477, 12.255], [10.271, 7.116, 8.482], [10.006, 3.238, 6.951], [1.412, 9.156, 12.054], [6.367, 4.596, 10.541], [5.298, 10.439, 6.269], [8.276, 10.401, 13.269], [7.287, 3.378, 11.068], [10.113, 4.796, 7.397], [2.876, 5.554, 7.103], [8.895, 7.682, 9.14], [7.054, 2.055, 10.134], [0.919, 4.214, 11.421], [1.344, 0.069, 9.038], [3.982, 10.376, 14.824], [8.868, 3.75, 10.975], [8.03, 8.326, 7.935], [4.149, 8.663, 12.376], [1.516, 6.285, 6.518], [6.928, 2.951, 12.57], [10.224, 3.136, 11.594], [4.183, 9.732, 8.434], [9.892, 8.571, 13.9], [0.881, 2.665, 6.302], [4.234, 6.1, 6.379], [9.276, 8.695, 10.326], [6.483, 5.272, 16.132], [3.392, 0.346, 16.216], [3.253, 6.767, 9.931], [3.01, 3.944, 6.909], [10.464, 6.344, 7.058], [6.355, 4.455, 5.694], [4.367, 0.51, 7.472], [0.24, 6.242, 12.97], [0.075, 1.704, 10.756], [6.297, 5.962, 9.657], [2.219, 2.569, 7.221], [7.271, 3.165, 6.109], [0.575, 1.563, 9.19], [2.611, 8.223, 9.642], [9.401, 7.14, 6.052], [5.075, 1.674, 8.375], [7.722, 6.237, 18.728], [9.215, 9.975, 24.107], [8.25, 3.727, 17.92], [7.186, 9.673, 20.563], [5.715, 8.512, 22.714], [9.213, 6.226, 20.292], [2.215, 0.734, 22.527], [2.216, 3.26, 22.716], [7.466, 0.768, 24.483], [7.13, 8.258, 18.973], [2.89, 0.041, 13.635], [7.367, 7.158, 20.903], [7.464, 7.393, 23.004], [3.963, 6.019, 24.475], [8.828, 0.926, 18.877], [0.6, 8.381, 18.881], [2.216, 9.977, 24.109], [3.966, 8.827, 24.535], [9.213, 0.729, 22.524], [3.911, 8.456, 19.379], [7.56, 1.711, 20.934], [0.137, 2.408, 17.685], [7.285, 7.966, 16.797], [5.536, 9.596, 18.74], [8.447, 5.67, 16.919], [3.965, 0.769, 24.479], [2.215, 8.51, 22.716], [3.766, 7.172, 20.896], [5.716, 5.986, 22.522], [3.934, 3.094, 19.06], [3.965, 2.144, 23.008], [9.215, 3.255, 22.719], [5.715, 4.728, 24.104], [7.462, 3.579, 24.534], [3.964, 7.395, 23.005], [10.468, 2.908, 15.117], [7.464, 8.827, 24.53], [2.234, 5.719, 20.35], [2.35, 9.606, 18.789], [0.466, 3.576, 24.534], [0.397, 1.913, 20.838], [5.716, 9.978, 24.107], [9.217, 8.506, 22.716], [0.462, 6.017, 24.484], [9.016, 10.455, 20.589], [0.21, 4.719, 20.292], [9.218, 5.978, 22.523], [2.232, 0.522, 20.443], [2.209, 5.983, 22.525], [3.966, 3.578, 24.533], [3.975, 1.937, 20.88], [8.065, 8.837, 14.913], [0.465, 7.39, 23.009], [8.887, 6.787, 15.127], [5.721, 0.626, 20.38], [4.077, 4.628, 20.353], [0.466, 8.826, 24.535], [7.464, 6.02, 24.475], [4.71, 6.451, 13.652], [2.215, 4.727, 24.107], [7.464, 2.142, 23.009], [0.572, 7.161, 20.799], [3.956, 9.926, 20.76], [0.466, 2.141, 23.008], [5.715, 3.261, 22.713], [2.189, 4.39, 18.698], [5.696, 1.953, 18.838], [1.801, 3.566, 15.855], [5.718, 0.735, 22.527], [9.215, 4.726, 24.107], [0.463, 0.766, 24.479], [0.503, 9.879, 20.396], [7.443, 1.696, 17.394], [10.079, 2.787, 13.15], [2.518, 1.671, 18.792], [8.595, 2.396, 15.501], [6.082, 5.493, 20.369], [7.183, 1.498, 14.148], [8.055, 4.502, 20.514], [5.311, 7.057, 18.642], [9.935, 9.654, 11.986], [7.536, 0.033, 15.863], [5.309, 0.509, 14.174], [0.239, 9.447, 17.257], [1.5, 5.344, 16.9], [9.508, 3.054, 19.571], [10.196, 6.42, 18.118], [6.107, 2.518, 15.949], [1.385, 0.742, 17.052], [5.328, 7.07, 16.516], [3.496, 6.045, 15.843], [0.539, 1.01, 15.218], [7.757, 6.658, 9.82], [9.997, 4.673, 16.076], [4.603, 4.052, 14.684], [4.618, 4.09, 17.449]]}, "structure_after_r2SCAN": {"cell_angstrom": [10.5, 10.5, 30.0], "elements": "O Si O O O O O O O O O O O Si Si Si O O Si Si O O O O Si Si O Si Si O Si O Si O O O O Si O Si Si O O O Si O O O O O Si O O O O O O O Si O Si O Si O O Si Si Si Si O O O O Hf O O O Hf O O O Hf O O Hf O O Hf Hf O O Hf O O O O Hf O O O O Hf Hf O Hf O Hf Hf O Hf O O O Hf O O Hf O O Hf O O O Hf Hf O Hf O O O O Hf Hf O O Hf O O O O O Hf O O Lu O O O Lu Pa O O Lu O O O Pa Pa O O Pa Lu O O O O O O", "tags": "100110001110111100110010000011100110110001111101011010011110000111001100121121222111221122211111122121222221211212221121221121112212211221112221111111111111111111111111", "positions_angstrom": [[4.486, 8.601, 14.872], [8.002, 7.991, 6.351], [7.133, 3.147, 7.722], [4.893, 6.68, 10.124], [6.697, 8.019, 13.794], [8.863, 3.274, 5.814], [6.727, 7.056, 5.964], [1.797, 2.548, 8.801], [1.15, 6.786, 15.401], [2.336, 6.76, 18.586], [3.293, 0.017, 10.797], [3.029, 1.208, 6.887], [9.146, 8.265, 19.352], [3.05, 9.678, 12.175], [10.439, 6.906, 14.353], [5.543, 3.776, 15.984], [7.755, 9.486, 5.689], [6.931, 1.698, 5.465], [5.121, 7.928, 13.463], [3.882, 5.232, 14.25], [6.109, 5.636, 8.097], [7.339, 0.576, 7.825], [2.45, 6.2, 11.237], [2.779, 5.827, 8.702], [5.842, 5.8, 6.51], [6.678, 1.872, 8.592], [9.803, 2.257, 8.27], [6.895, 0.259, 6.266], [2.821, 9.779, 9.426], [2.586, 4.861, 13.402], [1.56, 5.328, 12.24], [10.271, 7.116, 8.482], [10.006, 3.238, 6.951], [1.592, 9.068, 12.122], [6.422, 4.585, 10.522], [5.298, 10.439, 6.269], [8.39, 10.239, 13.231], [7.33, 3.368, 11.052], [10.113, 4.796, 7.397], [2.876, 5.554, 7.103], [8.895, 7.682, 9.14], [7.076, 2.043, 10.126], [0.972, 4.013, 11.502], [1.361, 0.044, 8.997], [4.235, 10.288, 14.724], [8.924, 3.699, 10.971], [8.03, 8.326, 7.935], [4.342, 8.616, 12.248], [1.516, 6.285, 6.518], [6.965, 2.936, 12.553], [10.227, 2.988, 11.616], [4.183, 9.732, 8.434], [10.014, 8.406, 13.856], [0.881, 2.665, 6.302], [4.234, 6.1, 6.379], [9.332, 8.689, 10.316], [6.609, 5.072, 16.097], [3.627, 0.243, 16.118], [3.256, 6.738, 9.941], [3.01, 3.944, 6.909], [10.464, 6.344, 7.058], [6.355, 4.455, 5.694], [4.367, 0.51, 7.472], [0.305, 6.051, 13.001], [0.078, 1.599, 10.725], [6.306, 5.956, 9.656], [2.219, 2.569, 7.221], [7.271, 3.165, 6.109], [0.582, 1.534, 9.159], [2.635, 8.204, 9.66], [9.401, 7.14, 6.052], [5.075, 1.674, 8.375], [7.765, 6.066, 18.576], [9.218, 9.706, 23.965], [8.491, 3.529, 17.912], [7.253, 9.547, 20.371], [5.717, 8.243, 22.572], [9.194, 6.074, 20.163], [2.218, 0.466, 22.385], [2.218, 2.991, 22.574], [7.468, 0.5, 24.341], [7.155, 8.094, 18.807], [3.206, 0.062, 13.514], [7.351, 6.993, 20.762], [7.467, 7.124, 22.862], [3.966, 5.751, 24.333], [8.985, 0.806, 18.824], [0.609, 8.093, 18.691], [2.218, 9.708, 23.967], [3.969, 8.559, 24.393], [9.216, 0.46, 22.382], [3.905, 8.196, 19.228], [7.609, 1.6, 20.8], [0.246, 1.878, 17.033], [7.334, 7.983, 16.725], [5.507, 9.386, 18.641], [8.624, 5.366, 16.866], [3.968, 0.5, 24.337], [2.218, 8.241, 22.574], [3.84, 6.874, 20.733], [5.718, 5.717, 22.38], [3.909, 2.814, 18.887], [3.967, 1.876, 22.866], [9.217, 2.986, 22.577], [5.718, 4.46, 23.962], [7.464, 3.31, 24.392], [3.966, 7.127, 22.864], [10.674, 2.625, 15.118], [7.466, 8.558, 24.389], [2.217, 5.434, 20.217], [2.357, 9.331, 18.557], [0.469, 3.307, 24.392], [0.389, 1.618, 20.739], [5.718, 9.709, 23.965], [9.219, 8.238, 22.574], [0.465, 5.748, 24.342], [9.143, 10.192, 20.434], [0.108, 4.47, 20.233], [9.221, 5.71, 22.381], [2.225, 0.292, 20.268], [2.212, 5.715, 22.383], [3.968, 3.31, 24.392], [3.949, 1.677, 20.716], [8.214, 8.736, 14.868], [0.467, 7.121, 22.867], [9.008, 6.643, 15.161], [5.681, 0.362, 20.206], [4.052, 4.343, 20.195], [0.468, 8.557, 24.393], [7.467, 5.751, 24.333], [4.818, 6.342, 13.518], [2.217, 4.459, 23.965], [7.466, 1.873, 22.867], [0.589, 6.903, 20.663], [3.926, 9.663, 20.603], [0.468, 1.872, 22.866], [5.717, 2.993, 22.571], [2.131, 4.114, 18.607], [5.74, 1.732, 18.726], [2.007, 3.473, 15.68], [5.72, 0.467, 22.385], [9.218, 4.458, 23.966], [0.465, 0.498, 24.337], [0.582, 9.566, 20.249], [7.674, 1.555, 17.258], [9.976, 2.498, 13.122], [2.48, 1.403, 18.603], [8.683, 2.38, 15.398], [5.955, 5.39, 20.194], [7.423, 1.445, 14.014], [7.913, 4.369, 20.449], [5.342, 6.879, 18.43], [10.099, 9.597, 11.984], [7.826, -0.026, 15.79], [5.629, 0.344, 14.161], [0.187, 9.132, 17.078], [1.683, 5.158, 16.765], [9.278, 2.871, 19.845], [10.254, 6.194, 18.038], [6.246, 2.354, 15.858], [1.518, 0.307, 16.77], [5.511, 6.95, 16.278], [3.635, 5.909, 15.725], [0.944, 0.776, 14.87], [7.752, 6.68, 9.827], [10.238, 4.501, 15.984], [4.771, 3.93, 14.556], [4.619, 3.854, 17.3]]}, "run_times": ["melt and quench of 2 cells with the learned potential PET-MAD, 64 runs (168 atoms): 2,762 to 5,632 s each on 4 vCPUs (AMD EPYC, Intel Xeon).", "r²SCAN relaxation, 128 runs (168 atoms): 359 to 2,607 s each on 16 vCPUs (AMD EPYC, Intel Xeon).", "HSE06 single point, 4 runs (168 atoms): 468 to 1,078 s each on 16 vCPUs (AMD EPYC, Intel Xeon)."]}